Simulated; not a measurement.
{"series": "F atoms through sheets with a six-atom hole (one ring)", "what_changes": "the sheet", "about": "These values are gathered from the members' own records, and the series may have further members that aren't given here. A pair of members is compared in the methods that have both. The methods disagree on it if two put it in opposite orders, each by more than any stated margin, and it's otherwise too close to tell if one is within that margin. Signs are counted likewise. A percentage is null where the mean size is within the margin. Agreement between methods doesn't show that they're right.", "quantities": [{"quantity": "the barrier for one neutral atom to pass through, from where it lands on the upper face (0 where it falls into the opening; a low one can hide a deep trap, as it leaves out the energy to get away), in eV", "methods_and_checks": ["Plane-wave PAW DFT in VASP 6.6.1, on a neutral, free-standing sheet. r²SCAN+rVV10 (in TaS₂ and NbS₂, rev-vdW-DF2) relaxed the minima and paths, which the learned potential PET-MAD-S 1.6 proposed, and the other functionals are single points at its structures. Energies are static, with no zero-point terms. This kind missed its only measured barrier: r²SCAN+rVV10 gives 4.2 eV for H through flat graphene, four times the 1.0 eV that one lab infers for it (Sun et al., arXiv:1912.09220), perhaps of another process. H's binding to graphene is within 3% of a value inferred from its lifetime on graphite, and Si's bond in graphene's vacancy within 4% of its imaged length. Six of seven observed sites or moments are right. The exception is H on h-BN, which is seen on B in a thin film, and here rests unbonded. Nothing is checked for the chalcogenides, or for a barrier at a defect. The search can miss a lower path or minimum. Two random cases that were searched again, harder and from another seed, gave the same within 1 meV, which is too few to say how often. The cell's size is still untested for atoms. The other functionals are at the main one's lattice constant, so part of their spread is strain. In graphene and h-BN, RPBE gains about 0.8 eV for each Å by which the sheet's bonds lengthen in all, which can be most of a low barrier, and rev-vdW-DF2 a third of that. "], "members": [{"member": "graphene", "note": "From above the atom relaxes as far as it does from below, so no barrier was found on the way in. What holds it back is the depth of its minimum. In r²SCAN+rVV10 the opening holds the atom 3.8 eV more tightly than the perfect sheet's face does, so getting away costs more than passing.", "r²SCAN+rVV10": 0.0}, {"member": "monolayer h-BN", "note": "In r²SCAN+rVV10 no hump of the path rises 0.02 eV over its highest minimum, so that minimum is given as its top. In r²SCAN+rVV10 the top lies 5.6 eV under the free atom, so the barrier and any rate are only those of moving between two bound sites, and not of getting free. In r²SCAN+rVV10 the opening holds the atom 3.9 eV more tightly than the perfect sheet's face does, so getting away costs more than passing.", "r²SCAN+rVV10": 0.0, "HSE06+D3(BJ)": 0.0, "rev-vdW-DF2": 0.0, "RPBE+D3(0)": 0.0}]}, {"quantity": "the atom's binding energy in the deepest minimum that was found at the opening with the sheet's atoms in their places, from the free atom (positive where it binds), in eV", "methods_and_checks": ["Plane-wave PAW DFT in VASP 6.6.1, on a neutral, free-standing sheet. r²SCAN+rVV10 (in TaS₂ and NbS₂, rev-vdW-DF2) relaxed the minima and paths, which the learned potential PET-MAD-S 1.6 proposed, and the other functionals are single points at its structures. Energies are static, with no zero-point terms. This kind missed its only measured barrier: r²SCAN+rVV10 gives 4.2 eV for H through flat graphene, four times the 1.0 eV that one lab infers for it (Sun et al., arXiv:1912.09220), perhaps of another process. H's binding to graphene is within 3% of a value inferred from its lifetime on graphite, and Si's bond in graphene's vacancy within 4% of its imaged length. Six of seven observed sites or moments are right. The exception is H on h-BN, which is seen on B in a thin film, and here rests unbonded. Nothing is checked for the chalcogenides, or for a barrier at a defect. The search can miss a lower path or minimum. Two random cases that were searched again, harder and from another seed, gave the same within 1 meV, which is too few to say how often. The cell's size is still untested for atoms. The other functionals are at the main one's lattice constant, so part of their spread is strain. In graphene and h-BN, RPBE gains about 0.8 eV for each Å by which the sheet's bonds lengthen in all, which can be most of a low barrier, and rev-vdW-DF2 a third of that. "], "members": [{"member": "graphene", "r²SCAN+rVV10": 5.29, "HSE06+D3(BJ)": 5.29, "rev-vdW-DF2": 5.6, "RPBE+D3(0)": 5.18}, {"member": "monolayer h-BN", "r²SCAN+rVV10": 5.57, "HSE06+D3(BJ)": 5.17, "rev-vdW-DF2": 5.77, "RPBE+D3(0)": 5.39}], "agreement": {"margin": 0.1, "all methods": {"on_each_member's_sign": {"agree": 2, "disagree": 0}, "on_each_pair's_order": {"agree": 0, "disagree": 1}}, "HSE06+D3(BJ) against r²SCAN+rVV10": {"on_each_member's_sign": {"agree": 2, "disagree": 0}, "on_each_pair's_order": {"agree": 0, "disagree": 1}, "mean_difference": -0.2, "mean_absolute_difference_as_percent_of_the_mean_size": 3.7, "mean_absolute_difference_in_changes_between_members_as_percent_of_their_mean_size": 142.9}, "rev-vdW-DF2 against r²SCAN+rVV10": {"on_each_member's_sign": {"agree": 2, "disagree": 0}, "on_each_pair's_order": {"agree": 1, "disagree": 0}, "mean_difference": 0.255, "mean_absolute_difference_as_percent_of_the_mean_size": 4.7, "mean_absolute_difference_in_changes_between_members_as_percent_of_their_mean_size": 39.3}, "RPBE+D3(0) against r²SCAN+rVV10": {"on_each_member's_sign": {"agree": 2, "disagree": 0}, "on_each_pair's_order": {"agree": 1, "disagree": 0}, "mean_difference": -0.145, "mean_absolute_difference_as_percent_of_the_mean_size": 2.7, "mean_absolute_difference_in_changes_between_members_as_percent_of_their_mean_size": 25.0}}}]}